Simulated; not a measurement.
{"formula": "Hf3Au4Al2", "space_group": "C2/m", "property": "electric field gradients and quadrupole couplings", "method": {"name": "r²SCAN", "program": "dft", "known_error": "These runs use's own PAW data, which differ from the ground state's."}, "notes": ["The gradients are for atoms at rest. Vzz is the tensor's principal value of largest size. A coupling is the size of eQVzz/h, for the isotope's tabulated quadrupole moment Q (Stone, IAEA, INDC(NDS)-0833, 2021). A site's number counts its element's sites in the structure's order.", "Spin–orbit coupling is left out, which can move the gradients at and beside Hf and Au. In our tests it moved some heavy elements' by next to nothing, and Bi's in Bi₂Se₃ by over half."], "caution": "Some of these results are doubtful; see the notes after them.", "structure": {"cell": {"a": 9.979, "b": 4.562, "c": 8.408, "beta": 122.51}, "sites": [["Hf", "2a", 0, 0, 0], ["Hf", "4i", 0.3371, 0, 0.3266], ["Au", "4i", 0.0698, 0, 0.3945], ["Au", "4i", 0.2944, 0, 0.9464], ["Al", "4i", 0.3853, 0, 0.7147]], "relaxed_in": "r²SCAN", "starting_structure": "a calculated one from the Alexandria database"}, "values": {"sites": {"Hf1": {"Vzz_1e21_V_per_m2": -16.0, "asymmetry": 0.56, "isotope": "177Hf", "quadrupole_coupling_size_MHz": 1302, "highest_NQR_line_MHz": 270}, "Hf2": {"Vzz_1e21_V_per_m2": -16.8, "asymmetry": 0.0, "isotope": "177Hf", "quadrupole_coupling_size_MHz": 1365, "highest_NQR_line_MHz": 292}, "Au1": {"Vzz_1e21_V_per_m2": 26.2, "asymmetry": 0.13, "Vzz_axis": "towards a neighbouring Al", "isotope": "197Au", "quadrupole_coupling_size_MHz": 346, "highest_NQR_line_MHz": 174}, "Au2": {"Vzz_1e21_V_per_m2": 26.1, "asymmetry": 0.27, "Vzz_axis": "at 90° to its shortest bond (to Al)", "isotope": "197Au", "quadrupole_coupling_size_MHz": 346, "highest_NQR_line_MHz": 175}, "Al": {"Vzz_1e21_V_per_m2": 3.25, "asymmetry": 0.26, "isotope": "27Al", "quadrupole_coupling_size_MHz": 11.5, "highest_NQR_line_MHz": 3.41}}}, "ground_state": {"method": "r²SCAN", "program": "dft", "energy_above_hull_meV_per_atom": 53, "magnetic_order": "none"}, "notes_on_the_results": {"notes": ["By Löwdin's projections in the DFT code, Au1's d orbitals hold 9.51 electrons, and dxy + dx²−y² − (dxz + dyz)/2 − dz² is −0.06, with z along the axis of Vzz; Au2's d orbitals hold 9.51 electrons, and dxy + dx²−y² − (dxz + dyz)/2 − dz² is −0.05, with z along the axis of Vzz. These counts move charge from anions to cations, so they compare only between sites with like neighbours, and to about 0.03 electron. A positive imbalance makes Vzz more positive, but uneven p orbitals, which aren't counted, often outweigh it.", "The gradient at Au1 and Au2 is less sure than the known error says. Those of linear gold(I) were 11 to 38% too small, and those of square-planar gold(III) up to 1.9 mm/s off, most of all where the measured one is near zero.", "At Hf1, Hf2 and Al, a coarser mesh of k-points may change the gradient by up to a quarter, or by 0.04 × 10²¹ V/m² where it is small."]}, "run_times": {"this_property": ["r²SCAN single point with electric field gradients (9 atoms, 2,592 k-points): 61 s on 16 vCPUs (Intel Xeon).", "r²SCAN single point with electric field gradients on a coarser k-mesh as a check (9 atoms, 1,176 k-points): 2.2 min on 4 vCPUs (Intel Xeon).", "r²SCAN single point (9 atoms, 576 k-points): 20 s on 16 vCPUs (AMD EPYC).", "Together these used 30 vCPU-minutes."]}}